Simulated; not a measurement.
{"formula": "Co3Se4", "space_group": "Fd-3m", "property": "phonon spectrum", "method": {"name": "harmonic phonons by finite displacements in r²SCAN", "program": "The DFT code for the forces and phonopy 4.13 for the interpolation, with our own scripts for the force constants and sums", "known_error": "In our tests of r²SCAN on magnetic insulators, mostly with a U, the highest optical frequency at Γ, without any longitudinal shift, was typically 1% from the measured one and at worst 35% (17 crystals), and the entropy, which lacks the spins' part, up to 22% too low (4)."}, "notes": ["The force constants are from frozen waves at 3 distinct wavevectors, on a superlattice that is at least 14 Å across.", "The LO–TO splitting is from Born charges and ε∞ found by perturbation theory with PBEsol+U, on the crystal as relaxed in PBEsol+U, with a U of 3.32 eV on Co, so the longitudinal modes and the highest frequency are less sure than the rest.", "The sums over the modes are given whether or not the crystal survives to each temperature, and leave out anharmonicity, thermal expansion and the spins' part.", "An instability between the calculated wavevectors could be missed, as could a weak one to a uniform strain.", "The Debye temperature is that of a Debye spectrum with the same mean frequency, and can lie far from the usual one, which rests on the sound waves.", "The dispersion's lines are in the reciprocal axes of the conventional cell, and run from Γ up to the wave that doubles the primitive cell. A point with * is interpolated, which is least sure for the lowest branches, and can make a real mode imaginary. At ζ = 0 the longitudinal modes have their shift for that direction.", "The remaining notes are on the crystal's structure and ground state.", "r²SCAN's large moments can open a gap in a chalcogenide or pnictide of Fe, Co or Ni that is really a metal, as FeSe is, though a real gap may also be over twice as wide.", "r²SCAN can choose the wrong magnetic order, or give one to a crystal that really has none."], "caution": "The crystal's structure or ground state is in some doubt; see the notes after the results.", "structure": {"origin_choice": 2, "cell": {"a": 9.983}, "sites": [["Co", "8a", 0.125, 0.125, 0.125], ["Co", "16d", 0.5, 0.5, 0.5], ["Se", "32e", 0.2618, 0.2618, 0.2618]], "relaxed_in": "r²SCAN", "starting_structure": "a calculated one from the Materials Project"}, "values": {"has_imaginary_modes": false, "highest_frequency_cm-1": 296, "optical_frequencies_at_gamma_cm-1": [117, 117, 117, 122, 122, 122, 123, 123, 123, 158, 158, 158, 167, 167, 189, 189, 208, 208, 208, 225, 236, 236, 236, 238, 256, 256, 256, 258, 258, 262, 262, 262, 277, 277, 277, 291, 293, 293, 293], "frequencies_at_zone_boundary_cm-1": {"L": [63, 63, 89, 89, 109, 121, 121, 124, 138, 143, 150, 151, 151, 158, 158, 168, 168, 168, 183, 183, 199, 199, 203, 203, 235, 235, 241, 241, 250, 254, 260, 260, 260, 260, 265, 270, 270, 282, 284, 291, 291, 296], "X": [83, 83, 88, 88, 125, 125, 128, 128, 137, 137, 146, 146, 155, 155, 170, 170, 172, 172, 176, 176, 189, 189, 198, 198, 236, 236, 237, 237, 257, 257, 262, 262, 263, 263, 265, 265, 274, 274, 290, 290, 292, 292]}, "dispersion_cm-1": {"(ζ, 0, 0)": {"ζ = 0": [0, 0, 0, 117, 117, 117, 122, 122, 122, 123, 123, 124, 157, 157, 157, 167, 167, 189, 189, 208, 208, 208, 225, 236, 236, 237, 238, 256, 256, 256, 258, 258, 262, 262, 262, 277, 277, 277, 291, 293, 293, 293], "ζ = 1/2*": [48, 48, 74, 107, 107, 120, 124, 124, 128, 130, 130, 136, 156, 165, 165, 169, 169, 181, 186, 197, 197, 197, 207, 212, 235, 235, 248, 248, 253, 257, 259, 259, 261, 261, 261, 273, 276, 276, 289, 291, 291, 293], "ζ = 1": [83, 83, 88, 88, 125, 125, 128, 128, 137, 137, 146, 146, 155, 155, 170, 170, 172, 172, 176, 176, 189, 189, 198, 198, 236, 236, 237, 237, 257, 257, 262, 262, 263, 263, 265, 265, 274, 274, 290, 290, 292, 292]}, "(ζ, ζ, 0)": {"ζ = 0": [0, 0, 0, 117, 117, 117, 122, 122, 122, 123, 123, 124, 157, 157, 157, 167, 167, 189, 189, 208, 208, 208, 225, 236, 236, 237, 238, 256, 256, 256, 258, 258, 262, 262, 262, 277, 277, 277, 291, 293, 293, 293], "ζ = 1/2*": [59, 69, 93, 99, 113, 116, 116, 127, 131, 132, 133, 158, 159, 164, 166, 168, 172, 178, 179, 181, 183, 200, 204, 208, 235, 236, 240, 244, 251, 255, 259, 259, 260, 264, 265, 268, 274, 278, 286, 291, 292, 293], "ζ = 1": [83, 83, 88, 88, 125, 125, 128, 128, 137, 137, 146, 146, 155, 155, 170, 170, 172, 172, 176, 176, 189, 189, 198, 198, 236, 236, 237, 237, 257, 257, 262, 262, 263, 263, 265, 265, 274, 274, 290, 290, 292, 292]}, "(ζ, ζ, ζ)": {"ζ = 0": [0, 0, 0, 117, 117, 117, 122, 122, 122, 123, 123, 124, 157, 157, 157, 167, 167, 189, 189, 208, 208, 208, 225, 236, 236, 237, 238, 256, 256, 256, 258, 258, 262, 262, 262, 277, 277, 277, 291, 293, 293, 293], "ζ = 1/4*": [36, 36, 71, 107, 107, 113, 122, 122, 129, 132, 134, 134, 159, 159, 163, 169, 169, 186, 186, 189, 204, 204, 213, 215, 235, 235, 249, 249, 253, 256, 259, 259, 259, 261, 261, 273, 273, 279, 287, 292, 292, 294], "ζ = 1/2": [63, 63, 89, 89, 109, 121, 121, 124, 138, 143, 150, 151, 151, 158, 158, 168, 168, 168, 183, 183, 199, 199, 203, 203, 235, 235, 241, 241, 250, 254, 260, 260, 260, 260, 265, 270, 270, 282, 284, 291, 291, 296]}}, "density_of_states": {"bin_width_cm-1": 20, "percent_of_modes": [0, 0, 1, 3, 5, 6, 10, 7, 13, 7, 5, 7, 12, 15, 10]}, "mean_frequency_cm-1": 197, "mean_frequency_by_element_cm-1": {"Co": 221, "Se": 178}, "debye_temperature_of_the_mean_frequency_K": 377, "widest_gap_cm-1": 0, "zero_point_energy_meV_per_atom": 36.6, "vibrational_free_energy_meV_per_atom": {"50 K": 36, "100 K": 34, "200 K": 19, "298 K": -7, "600 K": -126, "1000 K": -345}, "vibrational_entropy_J_per_K_mol_atoms": {"50 K": 1.9, "100 K": 8.1, "200 K": 20.3, "298 K": 29.1, "600 K": 45.8, "1000 K": 58.4}, "isochoric_heat_capacity_J_per_K_mol_atoms": {"50 K": 4.7, "100 K": 13.6, "200 K": 20.9, "298 K": 23.0, "600 K": 24.4, "1000 K": 24.8}, "isochoric_specific_heat_at_298_K_J_per_g_K": 0.327, "mean_on_site_force_constant_N_per_m": {"Co": 187, "Se": 164}, "rms_displacement_along_one_axis_at_298_K_Å": {"Co": 0.073, "Se": 0.073}, "rms_displacement_along_one_axis_at_0_K_Å": {"Co": 0.039, "Se": 0.037}}, "ground_state": {"method": "r²SCAN", "program": "dft", "energy_above_hull_meV_per_atom": 0, "magnetic_order": "antiferromagnetic", "kind_of_order_is_decided_in_this_method": false}, "notes_on_the_results": {"notes": ["The optical frequencies at Γ are without the shift of the longitudinal modes, which takes none above the highest.", "The zone's boundary is listed only where a wave doubles the cell. The softest mode there has 68% of its kinetic energy on Se and 32% on Co, and moves the atoms mostly across the wavevector.", "The spectrum has no gap wider than 6 cm⁻¹.", "The forces are those of its calculated antiferromagnetic order at 0 K.", "The remaining notes are on the crystal's structure and ground state.", "The magnetic order is undecided, since the states that were compared may fill their orbitals differently."]}, "run_times": {"this_property": ["r²SCAN single point (14 atoms, 6×6×6 k-mesh, spin-polarised): 51 s on 4 vCPUs (AMD EPYC).", "r²SCAN single point, 14 runs (spin-polarised): from 77 s (14 atoms, 6×6×6 k-mesh) to 5.5 min (28 atoms, 108 k-points) on 16 vCPUs (AMD EPYC), summing to 53 min.", "PBEsol+U single point, 5 runs (14 atoms, spin-polarised): from 7 s (3×3×3 k-mesh, light settings) to 25 s (6×6×6 k-mesh) on 4 vCPUs (AMD EPYC), summing to 75 s.", "PBEsol+U search for the lowest filling of the orbitals, 2 runs (14 atoms, 2×2×2 k-mesh, spin-polarised, light settings): 5 to 98 s each on 4 vCPUs (AMD EPYC).", "PBEsol+U relaxation (14 atoms, 4×4×4 k-mesh, spin-polarised, 5 steps): 24 s on 4 vCPUs (AMD EPYC).", "PBEsol+U single point with band energies, 3 runs (14 atoms, 6×6×6 k-mesh, spin-polarised): from 34 s (bands at 30 k-points) to 46 s (bands at 34 k-points) on 4 vCPUs (AMD EPYC), summing to 2.0 min.", "PBEsol+U DFPT permittivity and Born charges with their ground state (14 atoms, 6×6×6 k-mesh, 10×10×10 k-mesh for the field's response in a reduced basis, spin-polarised): 5.0 min on 32 vCPUs (AMD EPYC).", "phonopy, phonon spectrum and thermal properties from given force constants (14 atoms): 4 s on 4 vCPUs (Intel Xeon).", "phonopy, phonon density of states from given force constants (14 atoms): 2 s on 4 vCPUs (Intel Xeon).", "phonopy, phonon dispersion from given force constants (14 atoms): 2 s on 4 vCPUs (Intel Xeon).", "Together these used 17 vCPU-hours."]}}